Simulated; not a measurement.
{"formula": "HfZrO4", "space_group": "P4/nbm", "property": "Seebeck coefficient against doping and temperature", "of": {"carriers": "holes"}, "method": {"name": "Boltzmann equation at a constant relaxation time, on HSE06's bands with spin–orbit coupling, as our own script fitted them to its levels and r²SCAN's", "program": "The DFT code and BoltzTraP2 26.3.1", "known_error": "In our only tests with gaps over 1 eV in r²SCAN, on three oxides and TiCoSb, whose gaps reach 2.2 eV, it fell short of all 14 measured coefficients, typically by a third."}, "notes": ["BoltzTraP2 interpolated the bands from 332 k-points that symmetry leaves distinct, and misses further points near the edges by about 3 meV.", "Each mass is that of one parabolic band with as many holes and the same conductivity or Seebeck coefficient.", "The values without an axis are for grains of all orientations side by side.", "While one sign of carrier conducts, the coefficient depends on how the relaxation time changes with energy, and not on its length. The second set of values has scattering in proportion to the density of states, which in doped crystals missed measurements by more, nearly always falling short, and sometimes had the wrong sign.", "Doping only moves the Fermi level in the static crystal's bands, which is crude at 10²¹ per cm³. Phonon drag and polarons are left out, and whether the crystal can be so doped or so heated isn't calculated.", "The remaining notes are on the crystal's structure and ground state.", "The gap in r²SCAN is typically 20 to 30% too narrow, by our tests."], "caution": "Some of these results are doubtful; see the notes after them.", "values": {"net_doping_per_cm3": [1e+18, 1e+19, 1e+20, 1e+21], "seebeck_coefficient_microvolt_per_K": {"300 K": [805, 607, 410, 222], "600 K": [885, 687, 489, 292], "900 K": [918, 720, 522, 323]}, "seebeck_coefficient_with_scattering_by_density_of_states_microvolt_per_K": {"300 K": [742, 544, 349, 181], "600 K": [857, 659, 461, 269], "900 K": [902, 704, 506, 309]}, "seebeck_coefficient_by_axis_microvolt_per_K": {"a": {"300 K": [808, 610, 413, 225], "600 K": [889, 691, 493, 296], "900 K": [922, 724, 525, 327]}, "c": {"300 K": [801, 602, 405, 217], "600 K": [878, 679, 481, 284], "900 K": [911, 713, 514, 316]}}, "conductivity_over_relaxation_time_1e18_per_ohm_m_s": {"300 K": [0.012, 0.12, 1.2, 12], "600 K": [0.012, 0.12, 1.2, 12], "900 K": [0.012, 0.12, 1.2, 12]}, "conductivity_over_relaxation_time_by_axis_1e18_per_ohm_m_s": {"a": {"300 K": [0.012, 0.12, 1.2, 12], "600 K": [0.012, 0.12, 1.2, 12], "900 K": [0.012, 0.12, 1.2, 12]}, "c": {"300 K": [0.013, 0.13, 1.3, 13], "600 K": [0.012, 0.12, 1.2, 12], "900 K": [0.012, 0.12, 1.2, 12]}}, "fermi_level_below_the_valence_band_top_eV": {"300 K": [-0.17, -0.11, -0.05, 0.01], "600 K": [-0.4, -0.28, -0.17, -0.04], "900 K": [-0.65, -0.47, -0.29, -0.11]}, "conductivity_mass_in_electron_masses": {"300 K": [2.3, 2.3, 2.3, 2.4], "600 K": [2.3, 2.3, 2.3, 2.3], "900 K": [2.3, 2.3, 2.3, 2.3]}, "seebeck_mass_in_electron_masses": {"300 K": [11, 11, 11, 12], "600 K": [10, 10, 10, 10], "900 K": [8.9, 9.0, 8.9, 8.8]}, "highest_power_factor_over_relaxation_time_1e10_W_per_m_K2_s": {"300 K": 59, "600 K": 100, "900 K": 130}, "doping_at_that_power_factor_per_cm3": {"300 K": 1e+21, "600 K": 1e+21, "900 K": 1e+21}, "seebeck_coefficient_at_that_power_factor_microvolt_per_K": {"300 K": 222, "600 K": 292, "900 K": 323}, "gap_of_these_bands_eV": 5.5}, "structure": {"origin_choice": 2, "cell": {"a": 5.111, "c": 5.081}, "sites": [["Hf", "2a", 0.25, 0.25, 0], ["Zr", "2d", 0.75, 0.25, 0.5], ["O", "8m", 0.0308, 0.9692, 0.243]], "relaxed_in": "r²SCAN", "starting_structure": "a calculated one from the Alexandria database"}, "ground_state": {"method": "r²SCAN", "program": "dft", "energy_above_hull_meV_per_atom": 49, "magnetic_order": "none"}, "notes_on_the_results": {"notes": ["The bands are r²SCAN's, corrected by a fit to HSE06's own levels at 39 k-points. Near the edges the fit misses a point that is left out of it by about 4 meV, on average.", "The bands have a gap of 5.50 eV, against a gap of 4.40 eV in r²SCAN with spin–orbit coupling.", "Within 0.3 eV of their top, the valence bands have maxima at a point near k = (0.49, 0.06, 0.06) (2 valleys), at X (2 valleys, 0.02 eV lower), at a point near k = (0.07, 0.07, 0.03) (one valley, 0.03 eV lower), at X (2 valleys, 0.05 eV lower) and further off at other points. Here k is in the reciprocal axes of the conventional cell. Valleys with a barrier of under 15 meV between them count as one.", "The highest power factor is sought among the dopings of 10¹⁷ to 10²¹ per cm³ that give the coefficient the carriers' own sign, and leave the Fermi level within 0.5 eV of the gap. At 300, 600 and 900 K it is still rising at one of those limits.", "The remaining notes are on the crystal's structure and ground state.", "Another structure of this formula, one from the Materials Project in space group I4_1md, lies 11 meV per atom below the crystal."]}, "run_times": {"this_property": ["r²SCAN+SOC single point with band energies, 7 runs (12 atoms, 5×5×5 k-mesh): from 8 s (bands at 9 k-points) to 25 s (bands at 78 k-points) on 16 vCPUs, summing to 1.9 min.", "r²SCAN+SOC single point with band energies (12 atoms, 5×5×5 k-mesh, bands at 4 k-points): 19 s on 4 vCPUs (Intel Xeon).", "Gaussian-process model of a hybrid's correction to the bands, 3 runs: 2 to 3 s each on 4 vCPUs (AMD EPYC), summing to 7 s.", "HSE06+SOC single point with band energies, 2 runs (12 atoms, 36 k-points, light settings): 1.8 min (bands at 12 k-points) and 1.9 min (bands at 18 k-points) on 16 vCPUs (Intel Xeon).", "BoltzTraP2, band interpolation and Boltzmann transport (12 atoms, 14 bands, 332 irreducible k-points): 6 s on 4 vCPUs (AMD EPYC).", "BoltzTraP2, band interpolation and search for valleys (12 atoms, 14 bands, 332 irreducible k-points): 3 s on 4 vCPUs (AMD EPYC).", "Together these used 91 vCPU-minutes."]}}